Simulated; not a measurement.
{"formula": "NaFeNbS3", "space_group": "P2_1/m", "property": "effective masses", "method": {"name": "r²SCAN without spin–orbit coupling or phonons, as the bare bands' conductivity masses, averaged over each edge's carriers at 300 K", "program": "The DFT code and BoltzTraP2 26.3.1", "known_error": "We have no test on magnets, whose masses depend strongly on the functional."}, "notes": ["A carrier's mass is the harmonic mean over directions.", "The distance to the next band is the least at one k-point, among the states within 0.1 eV of the edge.", "The moments are held in their order, which a real crystal may have lost at 300 K. Another order, even of nearly the same energy, can halve or double a heavy mass.", "The remaining notes are on the crystal's structure and ground state.", "r²SCAN's large moments can open a gap in a chalcogenide or pnictide of Fe, Co or Ni that is really a metal, as FeSe is, though a real gap may also be over twice as wide.", "r²SCAN can choose the wrong magnetic order, or give one to a crystal that really has none.", "r²SCAN puts the magnetic metals Cr, Fe and Co too low in energy beside many of their compounds, so this crystal's energy above the hull may be too high."], "caution": "Some of these results are doubtful; see the notes after them.", "values": {"electron_mass_mₑ": 0.78, "electron_masses_by_direction_mₑ": {"along b": 0.3, "normal to the bc plane": 2.4, "along c": 11}, "electron_density_of_states_mass_mₑ": 1.8, "effective_density_of_conduction_states_at_300_K_per_cm3": 5.9e+19, "distance_to_the_next_conduction_band_of_its_spin_eV": 0.1, "hole_mass_mₑ": 1.4, "hole_masses_by_direction_mₑ": {"along b": 0.49, "at 4° from [101]": 7.2, "at 16° from [10−1]": 33}, "hole_density_of_states_mass_mₑ": 5.6, "effective_density_of_valence_states_at_300_K_per_cm3": 3.4e+20, "distance_to_the_next_valence_band_of_its_spin_eV": 0.06}, "structure": {"cell": {"a": 7.493, "b": 3.498, "c": 9.1, "beta": 110.64}, "sites": [["Na", "2e", 0.2409, 0.25, 0.2215], ["Fe", "2e", 0.4164, 0.25, 0.8962], ["Nb", "2e", 0.7986, 0.25, 0.3228], ["S", "2e", 0.4217, 0.25, 0.6496], ["S", "2e", 0.7532, 0.25, 0.0387], ["S", "2e", 0.9396, 0.25, 0.6295]], "relaxed_in": "r²SCAN", "starting_structure": "a calculated one from the Open Quantum Materials Database"}, "ground_state": {"method": "r²SCAN", "program": "dft", "energy_above_hull_meV_per_atom": 29, "magnetic_order": "antiferromagnetic", "kind_of_order_is_decided_in_this_method": false}, "notes_on_the_results": {"notes": ["HSE06 puts a band edge in another valley, so the masses may differ from these.", "The gap of these bands, 0.34 eV, is well under HSE06's, 0.82, but HSE06 can overstate the gaps of such compounds, so either may be the nearer.", "The real crystal may be a metal, without these band edges.", "The magnetic cell is twice as large as the crystal's primitive cell. That folds the bands, so the next band can be the same one, brought from another wavevector.", "The remaining notes are on the crystal's structure and ground state.", "The magnetic order is undecided, since the lowest states are too close to rank with confidence.", "The gap depends on the order: in r²SCAN and on the same k-points, another state, with a net moment of 2.0 μB per formula unit, has no gap."]}, "run_times": {"this_property": ["r²SCAN single point with band energies, 7 runs (24 atoms, 210 k-points, spin-polarised): from 45 s (bands at 2 k-points) to 2.4 min (bands at 320 k-points) on 16 vCPUs, summing to 9.8 min.", "BoltzTraP2, band interpolation and Boltzmann transport (24 atoms, 18 bands, 550 irreducible k-points): 22 s on 4 vCPUs (AMD EPYC).", "Together these used 2.6 vCPU-hours."]}}